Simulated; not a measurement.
{"formula": "MgZnTeSe", "space_group": "R3m", "property": "self-trapping of a carrier as a small polaron", "of": {"carrier": "electron"}, "method": {"name": "r²SCAN+rVV10 supercell at one k-point, searched from several distortions in PBEsol, with the carrier's self-interaction avoided by taking its energy from an orbital of the distorted, neutral cell and its forces from a run with a twentieth of it, and corrected for the cell's size", "program": "VASP 6.6.1, with our DFT code for the permittivities, and pydefect 0.10.1 for the correction", "known_error": "In 34 cases in oxides and halides, of which only three were free holes, it agreed with measurement on whether a carrier traps itself."}, "notes": ["A starting distortion around a single atom was calculated for Zn, and for no other element.", "The values leave out spin–orbit coupling.", "The remaining notes are on the crystal's structure and ground state.", "The gap in r²SCAN+rVV10 is typically 20 to 30% too narrow, by our tests.", "With spin–orbit coupling a gap in r²SCAN+rVV10 is usually too narrow, so it needn't be nearer the real one than the gap without."], "structure": {"cell": {"a": 4.263, "c": 20.817}, "sites": [["Mg", "3a", 0, 0, 0], ["Zn", "3a", 0, 0, 0.4881], ["Te", "3a", 0, 0, 0.8654], ["Se", "3a", 0, 0, 0.37]], "relaxed_in": "r²SCAN+rVV10", "starting_structure": "a calculated one, made by putting other elements into a structure from the Materials Project or the Crystallography Open Database and relaxing it with the learned potential PET-OMat"}, "values": {"trapping_energy_eV": 0.0}, "ground_state": {"method": "r²SCAN+rVV10", "program": "our DFT code", "energy_above_hull_meV_per_atom": 38, "magnetic_order": "none"}, "notes_on_the_results": {"notes": ["The supercell has 48 atoms, and its images lie 11.3 Å apart. In that cell, at one mean-value k-point, away from Γ, VASP relaxed two starting distortions with PBEsol, in which none bound the electron, and then the likeliest of them with r²SCAN+rVV10. In r²SCAN+rVV10, at that k-point, the undistorted cell's lowest empty orbital is 34% on Zn, 29% on Se, 24% on Te and 12% on Mg, counting only what lies within spheres about the atoms, which would miss much of it if it is s-like.", "No self-trapped electron was found. Held on and around one Zn (one with 1 Se and 3 Te neighbours), it costs 0.84 eV more than a free electron at the conduction-band bottom, and is on the verge of spreading out. So the trapping energy is given as 0. A large polaron, wider than the cell, isn't ruled out."]}, "run_times": {"this_property": ["Our DFT code, r²SCAN single point, 2 runs (4 atoms): 8 s (108 k-points) and 24 s (392 k-points) on 4 vCPUs.", "Our DFT code, r²SCAN single point with band energies, 2 runs (4 atoms, 108 k-points): 4 s (bands at 3 k-points) and 12 s (bands at 68 k-points) on 4 vCPUs (Intel Xeon).", "Our DFT code, r²SCAN DFPT Γ-point phonons, permittivity and Born charges with their ground state (4 atoms, 196 k-points, further k-points of its own for the field's response): 57 s on 4 vCPUs (AMD EPYC).", "pydefect, finite-size charge corrections: 3 s on 4 vCPUs (AMD EPYC)."]}}